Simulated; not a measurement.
{"fragment": "Al(N(CH3)2)2(MeCp)", "formula": "AlC10H19N2", "abbreviations": {"MeCp": "methylcyclopentadienyl, C6H7"}, "face": "Al₃Sc(111)", "about": "Part of a network of reactions for the thermal atomic layer deposition of Al3Sc on itself. The slab was cut from the crystal at rev-vdW-DF2's lattice (a = 4.094 Å), and is 7.3 Å thick, with its lowest 50% of atoms held and Al and Sc outermost. In rev-vdW-DF2 it had the lowest surface energy of 9 endings of 5 low-index faces that aren't polar, each in its smallest cell, at chemical potentials midway between those of the film's equilibria with its two neighbouring solids. In rev-vdW-DF2's tests of this slab with Cl, CO and an adatom, a finer k-mesh than the energies' moved an energy of adsorption by up to 0.03 eV (2.3%), a wider cell (where the site was the same) by 0.04 eV (2.8%), and more held layers by 0.11 eV (7.6%), where the percentages are of those energies' mean size.", "method": "Plane-wave PAW DFT. rev-vdW-DF2 made the structures and vibrations, from starts that learned potentials proposed, and r²SCAN+rVV10, optB88-vdW and RPBE are single points on those structures. optB88-vdW is close kin to rev-vdW-DF2, so their agreement shows little, and RPBE has no dispersion, so it binds large fragments too weakly. A star marks what is adsorbed. Each fragment is alone in its cell on a clean face, where a film that grows is crowded and rough. Energies are electronic, with no zero-point energy unless they say so. The slab is Al84Sc28, with its lowest 56 atoms held, in a cell of 2.03 nm² by 27.5 Å, with a dipole correction. Its k-mesh is 2×2 shifted for structures and 2×2 shifted for energies, which are extrapolated from a Gaussian smearing of 0.2 eV. Each energy had a search for lower electronic states. rev-vdW-DF2's also tested for a magnet, and the other methods have spin only where it found one. Free molecules and solids were relaxed in rev-vdW-DF2 too, in cells and meshes of their own, and each method has one cutoff for them and the slab. Atoms count as bonded within 1.22 times the sum of their covalent radii plus 0.1 Å, and hollows of different stacking aren't told apart. Wavenumbers are with the slab held still, so by the reduced mass the stretch of a bond to one of its atoms is too low, by up to about half where that atom is much the lighter.", "search": "The learned potential PET-MAD relaxed 112 starts, which were made by docking it at random sites. It then tried 96 changes to the lowest. Another learned potential relaxed 144 more starts. DFT relaxed 4 of the proposed structures.", "known_errors": ["Against 9 binding energies of H, O and small molecules on Ru, Rh and Ir, derived from measurements, the mean absolute error was 0.33 eV (29% of the mean size) in rev-vdW-DF2, 0.49 (43%) in r²SCAN+rVV10, 0.33 (29%) in optB88-vdW and 0.29 (25%) in RPBE. In rev-vdW-DF2, all of them were too strong. RPBE's error is mostly that of NH₃ and two alkanes, which it binds too weakly or not at all. In rev-vdW-DF2, 7 differences between them of over 0.2 eV (0.61 on average) were 25% off, and 100% had the right sign. So rev-vdW-DF2 missed our pass mark (0.2 eV and 25%, with differences under 50% off and 85% right in sign). Trends between faces are barely tested. No measured case had a halogen, a precursor or a large ligand, or was on Mo or a compound.", "In all 26 whole reactions that were checked against tabulated enthalpies (of metal halides, carbonyls and RuO₄), all four methods put the way from the gaseous precursor to the film too far uphill, by a mean 1.6 to 1.9 eV a molecule (47% to 57% of the mean size). Their spread doesn't show this error, and how it's shared among the steps is unknown.", "A random 75 early fragments were searched again, about three times as hard and from another seed. In rev-vdW-DF2 that found a state over 0.1 eV lower (3% of a mean formation energy) in 6 of them, by at most 0.8 eV. The larger ones among them had had about 50 to 65 starts on PET-MAD, where later ones have 112."], "adsorption_energy_eV": {"reaction": "Al(N(CH3)2)2(MeCp)(g) → Al(N(CH3)2)2(MeCp)*", "rev-vdW-DF2": -2.19, "r²SCAN+rVV10": -2.23, "optB88-vdW": -2.3, "RPBE": -0.1, "range": "2.20 eV, 129% of their mean size (0.11 eV without RPBE)", "signs": "agree"}, "formation_energy_eV": {"reaction": "Al(solid) + 10 CH4(g) + 2 NH3(g) → Al(N(CH3)2)2(MeCp)* + 13.5 H2(g)", "rev-vdW-DF2": 7.53, "r²SCAN+rVV10": 8.79, "optB88-vdW": 7.1, "RPBE": 11.54, "range": "4.44 eV, 51% of their mean size (1.69 eV without RPBE)", "signs": "agree"}, "desorption": {"about": "Whole, by detailed balance with an ideal gas, assuming that every collision sticks with no barrier, on 15 sites a nm². It may react sooner. The adsorbate's atoms vibrate harmonically on a rigid slab, with imaginary modes and those under 50 cm⁻¹ raised to that, which understates the entropy of what is loosely bound.", "°C": [200, 300, 400], "rev-vdW-DF2_zero_point_change_on_adsorbing_eV": 0.03, "free_energy_of_adsorption_at_10_Pa_eV": {"rev-vdW-DF2": [-0.52, -0.17, 0.17], "r²SCAN+rVV10": [-0.56, -0.21, 0.13], "optB88-vdW": [-0.62, -0.28, 0.06]}, "log10_rate_constant_per_s": {"rev-vdW-DF2": [-1.7, 2.2, 4.9], "r²SCAN+rVV10": [-2.2, 1.9, 4.6], "optB88-vdW": [-2.9, 1.3, 4.1], "range": [1.2, 0.9, 0.8]}, "unbound_at_this_structure_or_too_weakly_bound_for_a_rate_in": ["RPBE"]}, "in_rev-vdW-DF2": {"bonded": "Al to 2 Al and 1 Sc; N to 1 Al; N to 1 Sc", "bonds_to_the_slab_Å": {"Al1–Al(s)": [2.67, 2.85], "Al1–Sc(s)": [3.0], "N19–Al(s)": [2.1], "N28–Sc(s)": [2.42]}, "own_bonds_Å": {"C2–C6": 1.49, "C6–C7": 1.45, "C7–C9": 1.38, "Al1–C11": 2.08, "C9–C11": 1.48, "C6–C13": 1.37, "C11–C13": 1.47, "Al1–N19": 1.96, "C15–N19": 1.48, "N19–C20": 1.48, "Al1–N28": 1.92, "C24–N28": 1.48, "N28–C29": 1.48}, "bader_charge_e": "not given, as its basins were doubtful", "work_function_eV": {"clean": 4.43, "with_it": 3.82}, "d_band_centre_of_the_bonded_atoms_when_clean_eV": 1.96, "largest_move_of_a_slab_atom_Å": 0.28, "wavenumbers_cm-1": "50 61 75 79 95 106 111 137 148 153 160 174 179 185 199 211 226 238 270 292 311 323 335 351 376 396 408 422 532 547 588 615 635 691 772 802 822 859 890 897 912 960 969 1003 1011 1015 1020 1055 1068 1074 1082 1090 1122 1125 1192 1195 1200 1209 1255 1351 1362 1374 1383 1400 1409 1411 1416 1417 1423 1426 1429 1429 1436 1448 1451 1460 1548 2838 2857 2864 2891 2892 2907 2913 2929 2938 2941 2953 2973 3007 3008 3015 3021 3046 3122 3136", "poses_and_their_eV_above_it_on_the_structures_mesh": [["Al to 2 Al and 1 Sc; N to 1 Al; N to 1 Sc", 0.0], ["Al to 2 Al and 1 Sc; N to 1 Sc; N to 1 Al", 0.01], ["Al to 2 Al and 1 Sc; C to 1 Sc; N to 1 Sc; N to 1 Al", 0.03], ["Al to 2 Al and 1 Sc; N to 1 Al; N to 1 Sc", 0.1]], "structure_Å": "Al1 0.00 0.00 2.26; C2 -2.83 4.23 3.49; H3 -2.61 5.15 4.05; H4 -3.63 3.69 4.02; H5 -3.23 4.54 2.51; C6 -1.61 3.38 3.36; C7 -0.35 3.81 2.79; H8 -0.12 4.83 2.46; C9 0.59 2.80 2.94; H10 1.65 2.91 2.76; C11 -0.07 1.63 3.55; H12 0.48 1.17 4.40; C13 -1.43 2.10 3.83; H14 -2.19 1.53 4.36; C15 2.87 0.32 2.81; H16 2.76 1.29 2.31; H17 3.89 -0.07 2.59; H18 2.81 0.47 3.90; N19 1.85 -0.64 2.34; C20 2.14 -1.90 3.06; H21 1.89 -1.81 4.13; H22 1.58 -2.74 2.62; H23 3.21 -2.15 2.97; C24 -1.02 -2.72 3.16; H25 -0.81 -2.57 4.24; H26 -0.21 -3.29 2.70; H27 -1.93 -3.35 3.08; N28 -1.25 -1.44 2.46; C29 -2.54 -0.92 2.97; H30 -2.77 0.07 2.55; H31 -3.37 -1.60 2.69; H32 -2.52 -0.84 4.07; Sc(s) -1.08 -1.73 0.06; Al(s) -0.55 1.09 -0.11; Al(s) 1.81 -0.90 0.25"}, "run_times": ["a search for a fragment's poses with the learned potential PET-MAD (144 atoms): 1,345 s on 16 vCPUs (AMD EPYC).", "relaxations with a learned potential, and not DFT (144 atoms): 28 s on one shared H100.", "rev-vdW-DF2 relaxation of a slab, 5 runs (112 to 144 atoms): 53 to 345 s each on 16 vCPUs (AMD EPYC).", "rev-vdW-DF2 single point on a slab, with a search for lower electronic states, 3 runs (112 to 144 atoms): 47 to 721 s each on 16 vCPUs (AMD EPYC, Intel Xeon).", "r²SCAN+rVV10 single point on a slab, with a search for lower electronic states, 2 runs (112 to 144 atoms): 127 to 153 s each on 16 vCPUs (AMD EPYC).", "optB88-vdW single point on a slab, with a search for lower electronic states, 2 runs (112 to 144 atoms): 37 to 149 s each on 16 vCPUs (AMD EPYC, Intel Xeon).", "RPBE single point on a slab, with a search for lower electronic states, 2 runs (112 to 144 atoms): 37 to 82 s each on 16 vCPUs (AMD EPYC, Intel Xeon).", "rev-vdW-DF2 force constants of an adsorbate by finite differences in the DFT code, 6 runs (144 atoms): 726 to 2,992 s each on 16 vCPUs (AMD EPYC, Intel Xeon)."]}